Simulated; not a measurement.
{"formula": "Zr3Pt4Sb4", "space_group": "I-42m", "property": "band gap", "method": {"name": "HSE06, without phonons or spin–orbit coupling, but for the values that name the coupling", "program": "dft", "known_error": "In our tests on nine compounds of Pd, Pt or Ir without moments, none an oxide, fluoride or chloride, HSE06 missed the measured gap by 0.3 eV on average, either way."}, "notes": ["The change that spin–orbit coupling makes to the gap is from HSE06 made self-consistent with it.", "Coordinates of k are in the reciprocal axes of the conventional cell."], "values": {"band_gap_eV": 1.42, "gap_type": "indirect", "valence_top_at": "zone-boundary point k = (0.5, 0.5, 0.5)", "conduction_bottom_at": "zone-boundary point k = (0, 0, 1)", "least_direct_gap_eV": 1.9, "least_direct_gap_at": "Γ", "band_gap_with_spin_orbit_eV": 1.3, "least_direct_gap_with_spin_orbit_eV": 1.75}, "structure": {"cell": {"a": 6.381, "c": 12.537}, "sites": [["Zr", "2a", 0, 0, 0], ["Zr", "4d", 0, 0.5, 0.25], ["Pt", "8i", 0.2355, 0.2355, 0.1307], ["Sb", "4c", 0, 0.5, 0], ["Sb", "4e", 0, 0, 0.2659]], "relaxed_in": "r²SCAN", "starting_structure": "a calculated one from the Open Quantum Materials Database"}, "ground_state": {"method": "r²SCAN", "program": "dft", "energy_above_hull_meV_per_atom": 0, "band_gap_eV": 1.21, "band_gap_with_spin_orbit_eV": 1.08, "magnetic_order": "none"}, "run_times": {"this_property": ["HSE06 single point with band energies, 2 runs (11 atoms): 28 s (16 k-points, bands at 2 k-points) and 77 s (75 k-points, bands at 6 k-points) on 16 vCPUs (AMD EPYC).", "HSE06+SOC single point with band energies (11 atoms, 16 k-points, bands at 2 k-points): 3.9 min on 16 vCPUs (AMD EPYC).", "Together these used 90 vCPU-minutes."]}}